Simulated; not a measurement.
{"formula": "Y2HgS4", "space_group": "Fd-3m", "property": "relaxed structure and formation energy", "method": {"name": "r²SCAN+rVV10", "program": "dft"}, "notes": ["A learned potential took the relaxation's first steps, and DFT finished it. No distortion of lower symmetry was looked for, except any that an order of spins or orbitals brings, so the crystal may be unstable against one.", "The values with spin–orbit coupling rest on a further run, with no atom moved. All the others leave it out.", "The hull is built from a list of measured and predicted phases of these elements, in the same method. Most of those were relaxed by a learned potential and then loosely by DFT, which in a few left the potential's cell as it was.", "In our tests the cohesive energies of 22 transition metals missed by 0.4 eV per atom on average, and a compound carries its elements' errors in proportion.", "Without spin–orbit coupling, a narrow gap in r²SCAN+rVV10 of a compound of Sb, Te, Hg or Tl can be too wide as well as too narrow."], "caution": "Some of these results are doubtful; see the notes after them.", "structure": {"origin_choice": 2, "cell": {"a": 11.225}, "sites": [["Y", "16c", 0, 0, 0], ["Hg", "8b", 0.375, 0.375, 0.375], ["S", "32e", 0.2428, 0.2428, 0.2428]], "relaxed_in": "r²SCAN+rVV10", "before_relaxation": {"source": "a calculated one, made by putting other elements into a structure from the Materials Project or the Crystallography Open Database and relaxing it with the learned potential PET-OMat", "space_group": "Fd-3m", "origin_choice": 2, "cell": {"a": 11.327}, "sites": [["Y", "16c", 0, 0, 0], ["Hg", "8b", 0.375, 0.375, 0.375], ["S", "32e", 0.2418, 0.2418, 0.2418]]}}, "values": {"formation_energy_eV_per_atom": -1.775, "energy_above_hull_meV_per_atom": 28, "cohesive_energy_eV_per_atom": 4.88, "band_gap_eV": 0.69, "gap_is_direct": true, "least_direct_gap_eV": 0.69, "density_g_per_cm3": 4.76, "volume_Å3_per_atom": 25.25, "magnetic_order": "none", "formation_energy_with_spin_orbit_eV_per_atom": -1.776, "band_gap_with_spin_orbit_eV": 0.67, "least_direct_gap_with_spin_orbit_eV": 0.67, "dimensions_of_bonding": 3, "is_polar": false, "nearest_neighbours_Å": {"Hg–S": 2.57, "Y–S": 2.73}, "neighbours": {"Y": "6 S at 2.73 Å [YS₆ octahedron, angles 87 to 93°]", "Hg": "4 S at 2.57 Å [HgS₄ tetrahedron]", "S": "1 Hg at 2.57 Å and 3 Y at 2.73 Å"}, "shortest_distances_of_other_pairs_Å": {"Y–Y": 3.97}, "lowest_mixture_of_other_formulas": [{"formula": "Y2S3", "space_group": "Pnma", "share_of_atoms": 0.714, "formation_energy_eV_per_atom": -2.427, "structure_is_from": "the Materials Project"}, {"formula": "HgS", "space_group": "P3_221", "share_of_atoms": 0.286, "formation_energy_eV_per_atom": -0.242, "structure_is_from": "the Materials Project"}], "energy_above_that_mixture_meV_per_atom": 28}, "notes_on_the_results": {"notes": ["With a gap as narrow as this crystal's, r²SCAN+rVV10 can put the wrong valley lowest, as it does in Ge.", "Through its 6 S, Y shares edges with 6 Y, and corners with 6 Hg. Through its 4 S, Hg shares corners with 12 Y.", "The formation energy is relative to hcp Y (ferromagnetic in r²SCAN+rVV10, unlike the real metal; the moments lower that metal by about 40 meV per Y atom), solid Hg and orthorhombic S₈.", "The Y₂S₃ in the mixture lies 10 meV per atom below a measured form, which is in space group P2_1/m (COD 4030479).", "Another structure of this formula, one built by analogy with a form of Y₂ZnS₄, in space group Pnma, lies 11 meV per atom above the crystal.", "The relaxed crystal is itself among the listed phases, one built by analogy with a form of Y₂CdS₄.", "No moments survive from a start with parallel spins.", "The band gap is direct, at Γ."], "on_the_method": {"known_error": "On compounds with a large volume per atom in our tests, it missed measured formation enthalpies by 0.06 eV per atom and volumes by 1.7% on average. Its competing phases and elements may have used any of our builds. Put on one zero, their energies agreed within 0.13 meV per atom in nine of ten, but about one magnetic run in fifty ended in another state."}}, "run_times": {"relaxation_and_ground_state": ["The learned potential PET-MAD, first guess at the structure, which DFT may not use (14 atoms): 11 s on 4 vCPUs (Intel Xeon).", "r²SCAN+rVV10 single point, 4 runs (14 atoms): from 8 s (4×4×4 k-mesh) to 16 s (128 k-points) on 4 vCPUs (Intel Xeon), summing to 50 s.", "r²SCAN+rVV10 relaxation (14 atoms, 4×4×4 k-mesh, 5 steps): 6 s on 16 vCPUs (Intel Xeon).", "r²SCAN+rVV10 single point with band energies (14 atoms, 4×4×4 k-mesh, bands at 32 k-points): 9 s on 16 vCPUs (Intel Xeon).", "r²SCAN+rVV10 single point with band energies (14 atoms, 4×4×4 k-mesh, bands at 2 k-points): 13 s on 4 vCPUs (Intel Xeon).", "r²SCAN+rVV10+SOC single point with band energies (14 atoms, 4×4×4 k-mesh, bands at 6 k-points): 7 s on 16 vCPUs (AMD EPYC).", "Together these used 11 vCPU-minutes."]}}